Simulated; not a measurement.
{"formula": "Sr2MgAu4Al3", "space_group": "P-4m2", "property": "surface energy and work function", "of": {"face": "(0 0 1)", "terminations": ["Al, with 2 Au at 1.26 Å beneath it as cut", "Sr, with Au at 1.28 Å beneath it as cut"]}, "method": {"name": "r²SCAN on a slab", "program": "dft", "known_error": "In our r²SCAN tests, work functions were 0.2 eV too low on average and up to 0.7 (37 faces of 16 crystals), and five elements' mean surface energies within 21% of measurement; compounds' are untested."}, "notes": ["The surface stress is rough: in our test on one face of a metal, it went from 0.8 to 1.9 N/m with the mesh and the thickness.", "The cut breaks 19.2 Sr–Al (3.47 Å), 19.2 Sr–Au (3.42 Å) and 4.8 Au–Al (2.56 Å) bonds per nm², for the two new faces together.", "The slab's two sides differ, so its energy and stress are their means, and any pair of numbers is in the order of the terminations.", "The slab is bare and stoichiometric. A learned potential (PET-OMat) chose its cut and starting positions, from which r²SCAN relaxed it, with its middle held. A reconstruction may have been missed, and no other thickness was tried.", "The values leave out spin–orbit coupling."], "values": {"mean_surface_energy_J_per_m2": 1.02, "work_function_eV": [4.22, 2.06], "mean_tensile_surface_stress_averaged_over_directions_N_per_m": 0.5, "outer_atoms_move_out_from_slab_middle_A": [{"Al": -0.18}, {"Sr": -0.18}]}, "structure": {"cell": {"a": 4.567, "c": 10.482}, "sites": [["Sr", "2g", 0, 0.5, 0.2577], ["Mg", "1a", 0, 0, 0], ["Au", "1c", 0.5, 0.5, 0.5], ["Au", "1d", 0, 0, 0.5], ["Au", "2g", 0, 0.5, 0.8645], ["Al", "1b", 0.5, 0.5, 0], ["Al", "2g", 0, 0.5, 0.6205]], "relaxed_in": "r²SCAN", "starting_structure": "a calculated one from the Alexandria database", "slab": {"atoms": 10, "thickness_A": 10.5, "surface_cell": {"a": 4.57, "b": 4.57, "gamma": 90.0}}}, "ground_state": {"method": "r²SCAN", "program": "dft", "energy_above_hull_meV_per_atom": 12, "magnetic_order": "none"}, "notes_on_the_results": {"notes": ["Another cut of this face gives 1.04 J/m², as the mean of its two sides."]}, "run_times": {"this_property": ["The learned potential PET-OMat, first guess at the structure, which DFT may not use (10 atoms): 8 s on 4 vCPUs (Intel Xeon).", "The learned potential PET-OMat, screening and relaxations of candidate slabs, 3 runs (at most 112 atoms): from 44 s (1 face) to 4.1 min (13 faces) on 16 vCPUs (AMD EPYC), summing to 5.6 min.", "r²SCAN relaxation in a fixed cell, 4 runs (cell with vacuum): from 17 s (10 atoms, 64 k-points, 4 steps) to 76 s (40 atoms, 18 k-points, 5 steps) on 16 vCPUs (AMD EPYC), summing to 2.7 min.", "r²SCAN single point, 5 runs: from 13 s (10 atoms, 1,008 k-points) to 87 s (40 atoms, 45 k-points, cell with vacuum) on 16 vCPUs, summing to 4.0 min.", "r²SCAN single point, 2 runs (10 atoms, 144 k-points, cell with vacuum): 60 to 62 s each on 4 vCPUs (Intel Xeon).", "Together these used 3.4 vCPU-hours.", "These runs were for 4 cuts of its faces together."]}}